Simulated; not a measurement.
{"material": "amorphous La₀.₈Sc₀.₂O₁.₅ on 4H-SiC", "family": "amorphous insulators on GaN and silicon carbide", "design": {"channel": "4H-SiC", "host": "La", "guest": "Sc", "share": 0.2, "nitrogen": 0}, "what": "band alignment of amorphous La₀.₈Sc₀.₂O₁.₅ on 4H-SiC(0001)", "method": "The line-up is the mean of 10 stacks in r²SCAN, and the insulator's edges are the median of 6 vibrating cells in dielectric-dependent PBE0. All were quenched with the learned potential PET-MAD. The channel's edges are HSE06's, with spin–orbit coupling. The code is our DFT code, but for the channel's lattice and spin–orbit shift and the permittivity, which are VASP's. The interfaces are abrupt, with no interlayer. A stack has a gap if r²SCAN gives it over 0.3 eV at its one k-point. The others are averaged in, and the barriers are unsound if they are the majority. The optical permittivity is from r²SCAN in VASP.", "check_against_measurements": {"summary": "Barriers for holes were compared with 18 photoemission values from three groups, mostly of simple oxides on GaN. A change of insulator within one group's values was 0.63 eV off, against 1.03 eV for predicting no change, but among the metal oxides alone it was hardly better than predicting no change. Barriers for electrons failed the same check (1.6 eV off, no better than no change), and oxynitrides, the interface's own dipole and the other properties are unchecked.", "properties": {"barrier for holes": {"bar": "missed, with an error in a change of 0.63 eV, where 0.5 was allowed and predicting no change gives 1.03", "least_change_taken_as_resolved": "0.65 eV"}}, "failed": {"barrier for electrons": "an error in a change of 1.63 eV, against a bar of 0.50 and 1.60 for predicting no change"}}, "caveats": ["The hybrid's gaps of these glasses can miss those of real films by about 2 eV either way. Silica's is 9.9 eV against a measured 8.9 (Afanas'ev and Stesmans, 2000), and MgO's barriers on GaN are 2.3 eV for holes and 0.1 for electrons, against a measured 1.2 and 2.8 (Supardan and colleagues, 2019)."], "caution": "Some of these results are doubtful; see the notes after them.", "percent_of_stacks_with_a_gap": 100.0, "channel_gap_ev": 3.137, "values": {"electron_barrier_ev": 0.278, "hole_barrier_ev": 1.91, "insulator_gap_ev": 5.325, "density_g_cm3": 5.677, "optical_permittivity": 4.173}, "standard_errors_of_sampling": {"electron_barrier_ev": 0.161, "hole_barrier_ev": 0.147, "insulator_gap_ev": 0.081, "density_g_cm3": 0.06, "optical_permittivity": 0.035}, "definitions": "The barrier for holes is the channel's valence edge less the insulator's, and that for electrons is the insulator's conduction edge less the channel's. By our own rule, the glass's valence edge passes over one filled level for every 20 anions, which in oxides usually puts it 0.2 to 0.7 eV under the highest, and with nitrogen can put it further. Its conduction edge passes over up to as many empty levels that are spread over fewer than ten atoms.", "notes_on_the_results": {"known_limit": "Against 12 measured cases on GaN and SiC, ten of this method's conduction edges were within about 0.8 eV, as often high as low. MgO's was about 3 eV too low, and that of an oxide of Al and Ti 1.5 eV too high. So a change in the barrier for electrons between insulators was no better than predicting none. "}, "run_times": ["r²SCAN and HSE06 on the channel's crystal in our DFT code (8 atoms): 8 s on 16 vCPUs (Intel Xeon).", "melt, quench and vibrations of the glass with PET-MAD, 6 runs (100 atoms): 1,864 to 2,225 s each on 4 vCPUs (AMD EPYC).", "r²SCAN relaxation of the glass in our DFT code, 6 runs (100 atoms): 293 to 573 s each on 16 vCPUs (AMD EPYC, Intel Xeon).", "levels of the glass in our DFT code, once with HSE06 and twice with dielectric-dependent PBE0, 6 runs (100 atoms): 297 to 589 s each on 16 vCPUs (AMD EPYC, Intel Xeon).", "melt and quench of the insulator on the channel with PET-MAD, 10 runs (265 atoms): 746 to 1,531 s each on 16 vCPUs (AMD EPYC, Intel Xeon).", "r²SCAN relaxation of the stack in our DFT code, 10 runs (361 atoms): 221 to 709 s each on 16 vCPUs (AMD EPYC, Intel Xeon)."]}